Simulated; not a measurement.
{"formula": "Ba2InAsSe5", "space_group": "Cmc2_1", "property": "relaxed structure and formation energy", "method": {"name": "r²SCAN+rVV10", "program": "dft"}, "notes": ["A learned potential took the relaxation's first steps, and DFT finished it. No distortion of lower symmetry was looked for, except any that an order of spins or orbitals brings, so the crystal may be unstable against one.", "The hull is built from a list of measured and predicted phases of these elements, in the same method. Most of those were relaxed by a learned potential and then loosely by DFT, which in a few left the potential's cell as it was.", "A label such as Ba1 counts that element's sites, in the structure's order.", "The formation energy is relative to bcc Ba, fcc In, grey As and trigonal Se.", "Our list of phases has no other structure of this formula, so none was compared.", "The gap in r²SCAN+rVV10 is typically 20 to 30% too narrow, by our tests."], "structure": {"cell": {"a": 4.229, "b": 18.845, "c": 13.047}, "sites": [["Ba", "4a", 0, 0.1144, 0], ["Ba", "4a", 0, 0.1316, 0.3877], ["In", "4a", 0, 0.435, 0.2384], ["As", "4a", 0, 0.2229, 0.6702], ["Se", "4a", 0, 0.0443, 0.627], ["Se", "4a", 0, 0.2832, 0.0411], ["Se", "4a", 0, 0.3064, 0.3191], ["Se", "4a", 0, 0.3495, 0.6913], ["Se", "4a", 0, 0.4974, 0.9087]], "relaxed_in": "r²SCAN+rVV10", "before_relaxation": {"source": "a calculated one from the Alexandria database", "space_group": "Cmc2_1", "cell": {"a": 4.28, "b": 19.207, "c": 13.22}, "sites": [["Ba", "4a", 0, 0.1143, 0], ["Ba", "4a", 0, 0.1309, 0.3858], ["In", "4a", 0, 0.435, 0.2362], ["As", "4a", 0, 0.2221, 0.6678], ["Se", "4a", 0, 0.0455, 0.6238], ["Se", "4a", 0, 0.2821, 0.038], ["Se", "4a", 0, 0.3066, 0.314], ["Se", "4a", 0, 0.3483, 0.6901], ["Se", "4a", 0, 0.4983, 0.9067]]}}, "values": {"formation_energy_eV_per_atom": -1.334, "energy_above_hull_meV_per_atom": 36, "cohesive_energy_eV_per_atom": 3.96, "band_gap_eV": 1.31, "gap_is_direct": false, "least_direct_gap_eV": 1.61, "density_g_per_cm3": 5.49, "volume_Å3_per_atom": 28.89, "magnetic_order": "none", "dimensions_of_bonding": 3, "is_polar": true, "nearest_neighbours_Å": {"As–Se": 2.4, "In–Se": 2.56, "Ba–Se": 3.23}, "neighbours": {"Ba1 and Ba2": "8 Se at 3.23 to 3.53 Å", "In": "4 Se (1 at 2.56, 2 at 2.60 and 1 at 2.64 Å) [InSe₄ tetrahedron, angles 96 to 114°]", "As": "5 Se (1 at 2.40, 2 at 2.71 and 2 at 2.92 Å) [AsSe₅ square pyramid]", "Se1": "2 In at 2.60 Å (109° apart) and 2 Ba at 3.42 and 3.53 Å", "Se2": "2 As at 2.71 Å (103° apart) and 3 Ba (1 at 3.23 and 2 at 3.32 Å)", "Se3": "1 In at 2.64 Å, 2 As at 2.92 Å and 3 Ba (1 at 3.41 and 2 at 3.50 Å)", "Se4": "1 As at 2.40 Å and 4 Ba at 3.34 Å", "Se5": "1 In at 2.56 Å and 4 Ba (2 at 3.23 and 2 at 3.28 Å)"}, "lowest_mixture_of_other_formulas": [{"formula": "Ba2As2Se5", "space_group": "P2_1", "share_of_atoms": 0.5, "formation_energy_eV_per_atom": -1.222, "structure_is_from": "the Materials Project"}, {"formula": "Ba2In2Se5", "space_group": "Pbca", "share_of_atoms": 0.5, "formation_energy_eV_per_atom": -1.519, "structure_is_from": "the Materials Project"}], "energy_above_that_mixture_meV_per_atom": 36}, "notes_on_the_results": {"notes": ["Through its 8 Se, Ba1 shares faces with 3 Ba, edges with 3 Ba, 2 In and 3 As, and corners with 4 Ba, 2 In and 2 As. Through its 8 Se, Ba2 shares faces with 3 Ba, edges with 3 Ba and 3 As, and corners with 4 Ba, 5 In and 2 As. Through its 4 Se, In shares edges with 2 Ba, and corners with 7 Ba, 2 In (In–Se–In 109°) and 2 As. Through its 5 Se, As shares edges with 6 Ba and 2 As, and corners with 4 Ba and 2 In.", "No moments survive from a start with parallel spins.", "The band gap is indirect, from a point near k = (0.27, 0.93, 0.01) to the zone-boundary point k = (0, 1, 0). The least direct gap lies at Γ. Here k is in the reciprocal axes of the conventional cell."], "on_the_method": {"known_error": "On compounds with a large volume per atom in our tests, it missed measured formation enthalpies by 0.06 eV per atom and volumes by 1.7% on average. Its competing phases and elements may have used any of our builds. Put on one zero, their energies agreed within 0.13 meV per atom in nine of ten, but about one magnetic run in fifty ended in another state."}}, "run_times": {"relaxation_and_ground_state": ["The learned potential PET-MAD, first guess at the structure, which DFT may not use (18 atoms): 22 s on 4 vCPUs (AMD EPYC).", "r²SCAN+rVV10 single point (18 atoms, 20 k-points, spin-polarised): 32 s on 4 vCPUs (AMD EPYC).", "r²SCAN+rVV10 single point (18 atoms, 80 k-points): 17 s on 16 vCPUs (AMD EPYC).", "r²SCAN+rVV10 relaxation (18 atoms, 20 k-points, 7 steps): 21 s on 16 vCPUs (AMD EPYC).", "r²SCAN+rVV10 single point with band energies, 3 runs (18 atoms, 20 k-points): from 14 s (bands at 27 k-points) to 23 s (bands at 49 k-points) on 16 vCPUs (AMD EPYC), summing to 56 s.", "Together these used 29 vCPU-minutes."]}}